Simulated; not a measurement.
{"formula": "Ba2In2Si3O10S", "space_group": "Pca2_1", "property": "spin–orbit splittings at the band edges", "method": {"name": "r²SCAN with spin–orbit coupling", "program": "dft", "known_error": "In our tests on 11 semiconductors with no atom heavier than tellurium, r²SCAN's split-off energies were typically 5% under the measured ones (in Carrier and Wei, arXiv:cond-mat/0403409), while its gaps are usually too narrow, and its spin splittings have had only one test against measurement (Sakano et al., arXiv:1205.3005)."}, "notes": ["The bands, and so the gap, were made self-consistent with spin–orbit coupling, with no atom moved.", "Coordinates of k are in the reciprocal axes of the conventional cell.", "The remaining notes are on the crystal's structure and ground state.", "The gap in r²SCAN is typically 20 to 30% too narrow, by our tests."], "structure": {"cell": {"a": 23.124, "b": 5.307, "c": 8.812}, "sites": [["Ba", "4a", 0.0936, 0.1276, 0], ["Ba", "4a", 0.2248, 0.1432, 0.3487], ["In", "4a", 0.0646, 0.1187, 0.5187], ["In", "4a", 0.1516, 0.5443, 0.6792], ["Si", "4a", 0.0121, 0.6284, 0.7426], ["Si", "4a", 0.1071, 0.6213, 0.3047], ["Si", "4a", 0.2037, 0.6197, 0.0543], ["O", "4a", 0.0114, 0.7655, 0.9066], ["O", "4a", 0.0141, 0.8249, 0.6029], ["O", "4a", 0.0503, 0.5175, 0.2154], ["O", "4a", 0.0633, 0.4162, 0.7328], ["O", "4a", 0.1067, 0.9221, 0.3237], ["O", "4a", 0.1164, 0.4535, 0.4569], ["O", "4a", 0.1609, 0.5258, 0.1963], ["O", "4a", 0.1776, 0.4781, 0.905], ["O", "4a", 0.2032, 0.9204, 0.0502], ["O", "4a", 0.2352, 0.4807, 0.5901], ["S", "4a", 0.1532, 0.0051, 0.6746]], "relaxed_in": "r²SCAN", "starting_structure": "a calculated one from the Materials Project"}, "values": {"r²SCAN_gap_without_the_coupling_eV": 3.65, "r²SCAN_gap_with_the_coupling_eV": 3.64, "valence_top_at": "near k = (0.33, 0.5, 0)", "conduction_bottom_at": "Γ", "valence_spin_splitting_meV": 5, "valence_spin_splitting_coefficient_α_eV_Å": 0.06, "conduction_spin_splitting_meV": 0, "conduction_spin_splitting_coefficient_α_eV_Å": "under 0.05"}, "measured": ["Measured on Ba2In2Si3O10S (orthorhombic): band gap 4.64 eV."], "ground_state": {"method": "r²SCAN", "program": "dft", "energy_above_hull_meV_per_atom": 0, "magnetic_order": "none"}, "notes_on_the_results": {"notes": ["Without the coupling, neither edge is a threefold level that lies clear of the other bands, so no split-off energy is given.", "Spins at the valence edge: the band's two branches lie 4.7 meV apart. The edge lies 0.045 Å⁻¹ from the zone-boundary point k = (0.5, 0.5, 0), where time reversal makes them meet, and 1.3 meV higher than the band there. Near that point they part by 2αk, with a linear coefficient α of 0.06 eV Å along [1 0 0] and next to nothing across it. The spins keep mostly to one axis, along [0 1 0]. Their component along it makes up 100% of their squared length, with each direction of k weighted by its splitting squared. Rashba's pattern makes up 50% of the spins' squared length, with the same weights.", "Spins at the conduction edge: the band's two branches lie within 1 meV of each other. Near Γ they have no splitting that is linear in k, or one with a coefficient under 0.05 eV Å."]}, "run_times": {"this_property": ["r²SCAN+SOC single point with band energies (72 atoms, 15 k-points, with a search for the band edges over many further k-points): 14 min on 16 vCPUs (AMD EPYC)."]}}